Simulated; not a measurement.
{"formula": "PtAu2Sn3", "space_group": "R-3c", "property": "optical response and colour of a metal", "method": {"name": "r²SCAN", "program": "dft", "known_error": "In our tests on 21 metals, its reflectance near 633 nm missed the measured one by 4 percentage points in the median, but by 19 to 28 in copper, TiN and AuAl₂, and in an earlier test by 38 in VN."}, "notes": ["The spectrum is that of independent particles, without local fields or spin–orbit coupling. The free electrons' damping isn't calculated, but taken as 0.1 eV. The transitions between bands are smeared by 0.1 eV, and their lifetimes, which would smooth peaks and dips, are left out.", "A reflectance is a flat surface's at normal incidence, and the colour is that of its mirror reflection in daylight. They and ε are means over polarisations. The film is free-standing and has that mean ε, and the sunlight is AM1.5G. The sphere is far smaller than the wavelength, and a value for a range is a mean over photon energy. The dip is the lowest clear local minimum from 390 to 750 nm, and its place is only rough.", "r²SCAN puts the filled d bands of Au too high, so any transitions from them begin too low, in a true metal by some tenths of an eV.", "The lowest plasmon is taken as the first energy at which ε₁ rises through zero with an ε₂ under 2, or under 5 if that zero is sharp. The strongest peak of energy loss can lie far higher. Over 8 eV ε₁ often grazes zero, so the plasmon can be many eV wide, and another zero could have counted. Its energy hasn't been tested against measurement."], "structure": {"cell": {"a": 7.343, "c": 16.856}, "sites": [["Pt", "6b", 0, 0, 0], ["Au", "12c", 0, 0, 0.1687], ["Sn", "18e", 0.3447, 0, 0.25]], "relaxed_in": "r²SCAN", "starting_structure": "a calculated one from the Alexandria database"}, "values": {"unscreened_plasma_energy_of_free_electrons_eV": 6.05, "least_unscreened_plasma_energy_over_polarisations_eV": 5.9, "polarisation_of_plasmon_and_onset": "none, as they are those of the mean ε", "lowest_plasmon_eV": 12.28, "interband_onset_eV": null, "reflectance_percent": {"450 nm": 64, "550 nm": 75, "633 nm": 71, "650 nm": 71}, "permittivity_at_633_nm": {"ε1": -17, "ε2": 27}, "dip_in_reflectance": {"wavelength_nm": 740, "reflectance_percent": 67}, "interband_ε2": {"0.5 eV": 55, "0.75 eV": 48, "1 eV": 46, "1.25 eV": 39, "1.5 eV": 32, "2 eV": 25, "3 eV": 10, "5 eV": 4.6}, "plasmonic_quality_−ε1/ε2_at_633_nm": 0.64, "colour_CIELAB": {"L*": 89, "a*": -4, "b*": 7, "C*": 8}, "sunlight_absorbed_by_an_opaque_piece_percent": 28, "daylight_through_a_10_nm_film_percent": 18, "width_of_hyperbolic_range_eV": 0.0, "absorption_of_a_small_sphere_in_water_um2_per_um3": {"400 to 700 nm": 14, "700 to 1350 nm": 3.7}, "mean_interband_ε2_from_800_to_2500_nm": 43}, "ground_state": {"method": "r²SCAN", "program": "dft", "energy_above_hull_meV_per_atom": 19, "magnetic_order": "none"}, "notes_on_the_results": {"notes": ["The free electrons' plasma energy is 6.05 eV (6.1 across c and 5.9 along c). With the transitions between bands, the lowest plasmon lies at 12.28 eV, where the mean ε₁ rises through zero and ε₂, with the free electrons' part, is 1.3.", "The mean ε₂ of the transitions between bands is already over 1 at 0.3 eV, the lowest energy that is looked at, so no onset is given. A clear window, in which it stays under 1 just above the plasmon, is looked for only where the plasmon lies under 5 eV.", "At 633 nm, by axis, ε is −25 + 27i across c and −2.0 + 27i along c. Depending on the polarisation, it reflects 77% across c and 60% along c, a contrast of 17 points.", "The absorption of a small sphere of it in water has no strong, clear peak between 0.5 and 5 eV, but rises to 111 μm² per μm³ by 5 eV. The sphere's plasmon needs ε₁ near −3.5 and a small ε₂.", "From 1.70 eV to 1.78 eV, ε₁ is negative for one polarisation and positive for another. But to count as hyperbolic it has to be larger in size than ε₂ in both, and no such range is 0.05 eV wide. Within that stretch it comes nearest at 1.72 eV, where ε is −19 + 37i across c and 0.27 + 24i along c."]}, "run_times": {"this_property": ["r²SCAN single point with independent-particle optics (12 atoms, 6×6×6 k-mesh, 184 bands, k·p interpolation between the k-points): 1.8 min on 4 vCPUs (Intel Xeon)."]}}